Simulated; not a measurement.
{"formula": "Nb6MnCu", "space_group": "I4/mmm", "property": "magnetocrystalline anisotropy and orbital moments", "method": {"name": "r²SCAN with spin–orbit coupling, in the projected form, by second variation, summed by tetrahedra", "program": "dft", "known_error": "On 20 ferromagnetic metals in our tests, given their measured structures and orders, it had the measured easy direction for 16 and the anisotropy constant within a factor of two for 10, but another order can reverse its sign. r²SCAN has no unique form for spins that can tilt. On 60 random magnets with small cells, in the DFT code but with smearing, older PAW data and coarser k-meshes, the spin–orbit part in its multicollinear form, which we trust less, differed from the projected form's by a median of 21%, and had the other sign for 6. In the projected form, second variation came within 10% of self-consistent runs for 56 of the 58 of those that had both."}, "notes": ["In the calculated order, spins are opposed in all of the Mn–Mn pairs at 4.71 Å and in none at 6.66 Å. The real crystal's pattern can be another.", "The anisotropy is for 0 K, and includes the dipolar energy. We haven't tested the orbital moments against measurements.", "An element's sites are numbered as they come in the structure.", "The remaining notes are on the crystal's structure and ground state.", "r²SCAN can give a metal moments that are too large, or that the real one lacks, and can choose the wrong order."], "caution": "The crystal's structure or ground state is in some doubt; see the notes after the results.", "values": {"anisotropy_constant_MJ_per_m3": 0.21, "anisotropy_energy_meV_per_magnetic_atom": 0.18, "easy_axis": "c", "hard_axis": "[110]", "direction_is_clear_of_the_k_point_error": true, "orbital_moments_μB": {"spins along c": {"Nb1": -0.002, "Mn": 0.006}, "spins along [1 −1 0]": {"Nb1": -0.005, "Mn": -0.008}}}, "structure": {"cell": {"a": 4.71, "c": 12.133}, "sites": [["Nb", "4e", 0, 0, 0.2462], ["Nb", "8g", 0, 0.5, 0.1215], ["Mn", "2a", 0, 0, 0], ["Cu", "2b", 0, 0, 0.5]], "relaxed_in": "r²SCAN", "starting_structure": "a calculated one from the Alexandria database"}, "ground_state": {"method": "r²SCAN", "program": "dft", "energy_above_hull_meV_per_atom": 110, "magnetic_order": "antiferromagnetic"}, "notes_on_the_results": {"notes": ["Spin–orbit coupling is added to the collinear state by second variation. In r²SCAN the spin moments within atomic spheres are Nb1 ±0.05, Mn ±3.33 μB.", "The easiest direction is c. Spins along [1 −1 0] cost 0.178 meV per magnetic atom more, and along [110], the hardest, 0.194. The barrier between the first two is K = 0.212 MJ/m³, to within about 0.012 from the k-points and how they are summed. The order has less symmetry than the crystal, and this is for the domain whose spins are reversed by the shortest step along [1 −1 1] and kept by that along [111].", "In meV per magnetic atom, the energy along [1 −1 0] less that along c is made of +0.170 from spin–orbit coupling in second variation with smearing, −0.005 from removing the smearing and +0.014 from the dipolar fields between the atoms (without a sample's shape). Half the change in each element's spin–orbit energy is Nb +0.151, Mn +0.022, Cu −0.021. That splits what two elements cause together equally between them, and would add up to the first part if second order were exact.", "Orbital moments are means over a site's atoms, projected on orthogonalised (Löwdin) atomic orbitals, in second variation, and positive where parallel to the atom's spin.", "The dipolar part is summed over the spin density of the run without spin–orbit coupling. It leaves out each atom's field on itself, taking an atom to be all the points that lie nearest to it.", "In its projected form, r²SCAN sees the spin density only along the direction that is being tested, so a tilt of the spins away from that direction has no exchange field.", "The finest k-mesh has 1,296 points. The directions' energies are summed on it by tetrahedra, which have no smearing but converge more slowly with the k-mesh. The density, the spin and orbital moments and the elements' shares have a Gaussian smearing of 0.1 eV. The PAW data and the cutoff, of 528 eV, are the defaults of the DFT code.", "The remaining notes are on the crystal's structure and ground state.", "In its magnetic order, a distortion strains the crystal by up to 0.5%, which is averaged out in the structure that is given."]}, "run_times": {"this_property": ["r²SCAN single point (16 atoms, 162 k-points, spin-polarised): 35 s on 8 vCPUs (Intel Xeon).", "NumPy and SciPy, dipolar sum over the spin density: 7 s on 8 vCPUs (Intel Xeon).", "r²SCAN single point with force-theorem magnetic anisotropy, continued from the converged state (16 atoms, 162 k-points, 1,296-point k-mesh for the non-self-consistent bands, spin-polarised): 5.9 min on 8 vCPUs (Intel Xeon).", "Together these used 53 vCPU-minutes."]}}